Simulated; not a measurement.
{"formula": "BeZnGe2As4", "space_group": "I-42m", "property": "point defect", "of": {"defect": "Li on Zn's site"}, "method": {"name": "HSE06 supercell at one k-point, with the atoms held where r²SCAN left them after a search in PBEsol, and corrected for its size", "program": "VASP 6.6.1, with our DFT code for the band gap and the permittivities, and pydefect 0.10.1 for the correction", "known_error": "Only two deep acceptors' levels were checked, which were 0.06 and 0.13 eV deeper than measured; those tests had no host whose gap r²SCAN closes."}, "notes": ["Charges from +1 to −1 were calculated, in a supercell of 48 atoms whose images lie 10.3 Å apart. There, at one mean-value k-point, away from Γ, VASP relaxed eight defect structures with PBEsol, and then, with r²SCAN, the best at each charge that the defect held. A relaxation stops, often at its first step in the second functional, once it is predicted to gain under 4 meV more in the first or 8 meV in the second, and that gain is counted. One that runs out of steps may have up to 50 meV left. The size correction (after Kumagai and Oba) uses a static permittivity of 12.9 to 13.2 by axis, from our DFT code's perturbation theory with r²SCAN. That functional gives this crystal a direct gap of only 0.35 eV, so the permittivity is a rough one, from a coarse k-mesh that avoids the points of high symmetry.", "Only the nearest neighbours are listed, so longer bonds may be left out.", "A shallow level's depth isn't the hybrid's own, since the model takes its mass and permittivity from the study in r²SCAN."], "caution": "Some of these results are doubtful; see the notes after them.", "structure": {"cell": {"a": 5.536, "c": 10.987}, "sites": [["Be", "2a", 0, 0, 0], ["Zn", "2b", 0, 0, 0.5], ["Ge", "4d", 0, 0.5, 0.25], ["As", "8i", 0.2367, 0.2367, 0.1157]], "relaxed_in": "r²SCAN", "starting_structure": "a calculated one from the Alexandria database"}, "values": {"host_band_gap_eV": 0.46, "stable_charges": [0, -1], "transition_levels": [{"charges": "0/-1", "above_valence_band_eV": 0.02, "below_conduction_band_eV": 0.44, "kind": "shallow acceptor"}]}, "ground_state": {"method": "r²SCAN", "program": "our DFT code", "energy_above_hull_meV_per_atom": 15, "magnetic_order": "none"}, "notes_on_the_results": {"notes": ["VASP then ran HSE06 on two of the defect's structures and on the perfect cell, with the atoms held. Those are the states that were stable in r²SCAN or might become so, and the hybrid hasn't tested any other charge. The valence-band top is the perfect cell's highest level, moved by r²SCAN's step from its k-point to the true top, and the gap of 0.5 eV is HSE06's by our DFT code.", "As the Fermi level rises through the gap, the defect's charge goes from 0 to −1. (0/−1) is shallow: no deeper state of its hole was found, and a hydrogen-like model with a calculated band mass of 0.3 free-electron masses binds it by roughly 0.024 eV. No positive state was found to be stable in the gap.", "Counting from the valence-band top, the study from r²SCAN's energies, in the same gap, has (0/−1) shallow, about 0.024 eV from the valence-band top by a hydrogen-like model.", "At a charge of −1, it has 4 As at 2.39 Å, where Zn had 4 As at 2.42 Å.", "In HSE06 some of the charge is in a band at a charge of 0, so that state is left out.", "These further numbers aren't settled. A state at a charge of 0 isn't counted, since some of the charge is in a band. If it is counted, then by HSE06's own states, at 0 and −1, (0/−1) lies 0.15 eV above the valence-band top. The energy of so spread a hole depends on the cell. At its one k-point, the perfect crystal's highest filled level lies 0.21 eV below the valence-band top, and the hole gains up to 0.13 eV by exchange with itself.", "The remaining notes are on the crystal's structure and ground state.", "In r²SCAN, a gap as narrow as this crystal's is often half the real one, or less."]}, "run_times": {"this_property": ["Our DFT code, r²SCAN single point, 2 runs (8 atoms): 6 s (75 k-points) and 9 s (245 k-points) on 4 vCPUs (AMD EPYC).", "Our DFT code, r²SCAN single point with band energies, 4 runs (8 atoms, 147 k-points): from 8 s (bands at 7 k-points) to 17 s (bands at 90 k-points) on 4 vCPUs (AMD EPYC), summing to 41 s.", "Our DFT code, HSE06 single point with band energies, 2 runs (8 atoms, 5×5×5 k-mesh, bands at 3 k-points): 78 to 80 s each on 16 vCPUs (AMD EPYC).", "Our DFT code, r²SCAN DFPT permittivity and Born charges with their ground state (8 atoms, 75 k-points): 11 min on 4 vCPUs (AMD EPYC).", "Our DFT code, r²SCAN DFPT Γ-point phonons with their ground state (8 atoms, 75 k-points): 7.8 min on 16 vCPUs (AMD EPYC).", "pydefect, finite-size charge corrections, 8 runs: 2 to 4 s each on 4 vCPUs (AMD EPYC), summing to 25 s.", "Its runs, timed or not, include those on the perfect crystal, and the semilocal search for the defect's structures."]}}